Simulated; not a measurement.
{"formula": "Al11O15N", "space_group": "P1", "property": "vacancy", "of": {"defect": "N vacancy", "charge": 0}, "method": {"name": "r²SCAN supercell, relaxed in a fixed cell", "program": "dft", "known_error": "In 25 pure metals the vacancy's energy was 0.3 eV from the measured one on average and up to 1.1 eV off, and five vacancies other than O's in compounds with a gap were 0.2 to 1.1 eV too low; no alloy or metallic compound was checked, and of magnetic compounds only two oxides, whose O vacancies were 0.3 and 0.9 eV too high."}, "notes": ["It is in a supercell of 108 atoms that repeats every 11.1 Å.", "In the compound the chemical potential of N is at most its element's, and wherever it is lower, the vacancy costs less by as much.", "Only the neutral defect was calculated, though in a crystal with a gap a charged one may cost less.", "The remaining notes are on the crystal's structure and ground state.", "The gap in r²SCAN is typically 20 to 30% too narrow, by our tests."], "values": {"formation_energy_with_its_atom_put_in_its_element_eV": 6.34, "the_same_with_no_atom_moved_eV": 6.8, "element_as": "N₂ molecules", "change_of_net_moment_muB": 1.0}, "structure": {"cell": {"a": 5.58, "b": 5.642, "c": 7.872, "alpha": 89.85, "beta": 88.84, "gamma": 89.77}, "sites": [["Al", "1a", 0, 0, 0], ["Al", "1a", 0.0009, 0.4875, 0.0002], ["Al", "1a", 0.0145, 0.2455, 0.6168], ["Al", "1a", 0.0311, 0.7396, 0.3555], ["Al", "1a", 0.2668, 0.2421, 0.2382], ["Al", "1a", 0.2721, 0.7498, 0.7372], ["Al", "1a", 0.5007, 0.745, 0.1191], ["Al", "1a", 0.5196, 0.236, 0.8568], ["Al", "1a", 0.5343, 0.002, 0.4844], ["Al", "1a", 0.5328, 0.4884, 0.4743], ["Al", "1a", 0.7596, 0.7499, 0.738], ["O", "1a", 0.0163, 0.9745, 0.7453], ["O", "1a", 0.0171, 0.5157, 0.7461], ["O", "1a", 0.035, 0.4869, 0.2278], ["O", "1a", 0.0365, 0.9951, 0.2283], ["O", "1a", 0.242, 0.7405, 0.978], ["O", "1a", 0.2484, 0.2436, 0.9927], ["O", "1a", 0.2812, 0.2465, 0.4818], ["O", "1a", 0.283, 0.7342, 0.4968], ["O", "1a", 0.497, 0.4889, 0.245], ["O", "1a", 0.4975, 0.9958, 0.2508], ["O", "1a", 0.5161, 0.5079, 0.7297], ["O", "1a", 0.7531, 0.2488, 0.4987], ["O", "1a", 0.7619, 0.7383, 0.4896], ["O", "1a", 0.7754, 0.7425, 0.9853], ["O", "1a", 0.7877, 0.2458, 0.972], ["N", "1a", 0.5149, 0.9737, 0.727]], "relaxed_in": "r²SCAN", "starting_structure": "a calculated one from the Materials Project"}, "ground_state": {"method": "r²SCAN", "program": "dft", "energy_above_hull_meV_per_atom": 53, "magnetic_order": "none"}, "notes_on_the_results": {"notes": ["Relaxing moves the nearest atoms: 4 Al by between 0.13 Å inwards and 0.10 Å outwards.", "The crystal's gap in r²SCAN is 5.05 eV, and the vacancy leaves 1.0 electrons in it, about 0.6 eV above the valence band, and 1.0 electrons in it, about 1.0 eV above the valence band, and 1.0 electrons in it, about 3.9 eV above the valence band.", "A learned potential (PET-OMat) gave DFT its first guess, and found no other low minimum by pushing the atoms around this vacancy."]}, "run_times": {"this_property": ["The learned potential PET-OMat, relaxations of a supercell with a vacancy (107 atoms, 1 defect position): 74 s on 16 vCPUs (AMD EPYC).", "r²SCAN relaxation in a fixed cell, 3 runs (8 k-points): from 32 s (108 atoms, 5 steps) to 76 s (107 atoms, spin-polarised, 8 steps) on 16 vCPUs (AMD EPYC), summing to 2.7 min.", "r²SCAN single point, 5 runs: from 15 s (27 atoms, 108 k-points) to 95 s (107 atoms, 3×3×3 k-mesh, spin-polarised) on 16 vCPUs (AMD EPYC), summing to 3.5 min.", "r²SCAN single point (27 atoms, 32 k-points): 14 s on 4 vCPUs (AMD EPYC).", "Together these used 2.0 vCPU-hours.", "Its runs, timed or not, include those on the perfect crystal, but not any shared ones behind its element's energy."]}}